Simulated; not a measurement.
{"formula": "CuI", "space_group": "P-3m1", "property": "surface energy and band edges", "of": {"face": "(0 0 0 1)", "termination": "I, with Cu at 1.24 Å beneath it as cut"}, "method": {"name": "r²SCAN+rVV10 on a slab, with HSE06 for the band edges that are marked so", "program": "dft", "known_error": "In our tests on ten faces, ionisation energies were on average 0.4 eV off in HSE06 and 0.8 in r²SCAN, and up to 1.1 and 1.7 too low (MgO), and seven faces' affinities 0.3 and 0.4 eV off on average, and up to 0.9 and 1.2; the surface energy is untested."}, "notes": ["Layers, chains or molecules can stay where the learned potential left them, with forces under the limit, so the outer atoms' moves are unsure.", "The cut breaks no bond between nearest neighbours.", "The slab is bare and stoichiometric. A learned potential (PET-OMat) chose its cut and starting positions, from which r²SCAN+rVV10 relaxed it, with its middle held. A reconstruction may have been missed.", "The remaining notes are on the crystal's structure and ground state.", "r²SCAN binds monovalent Cu in halides too weakly against divalent Cu and the metal, by 0.3 to 0.5 eV for each Cu atom in our tests against measurement. So it makes the real CuCl, CuBr and CuI unstable, and halides with less Cu too stable.", "r²SCAN+rVV10 puts Cu's and Ag's filled d levels too high, so such a compound's gap is typically 1 to 2 eV too narrow, and can close.", "With spin–orbit coupling a gap in r²SCAN+rVV10 is usually too narrow, so it needn't be nearer the real one than the gap without."], "values": {"surface_energy_J_per_m2": 0.14, "cleavage_energy_meV_per_A2": 17.2, "ionisation_energy_eV": 4.9, "electron_affinity_eV": 2.81, "ionisation_energy_hse06_eV": 5.5, "electron_affinity_hse06_eV": 2.55, "gap_at_face_eV": 2.09, "tensile_surface_stress_averaged_over_directions_N_per_m": 0.0, "outer_atoms_move_out_from_slab_middle_A": {"I": 0.01}}, "measured": ["Measured on CuI (F-43m): electron affinity 3 eV.", "Measured on CuI (F-43m): ionisation energy 5.2 eV.", "Measured on CuI (F-43m): ionisation energy 6 eV (photoemission threshold)."], "structure": {"cell": {"a": 4.095, "c": 7.211}, "sites": [["Cu", "2d", "1/3", "2/3", 0.0927], ["I", "2d", "1/3", "2/3", 0.7356]], "relaxed_in": "r²SCAN+rVV10", "starting_structure": "a calculated one from the Open Quantum Materials Database", "slab": {"atoms": 12, "thickness_A": 21.6, "surface_cell": {"a": 4.1, "b": 4.1, "gamma": 120.0}}}, "ground_state": {"method": "r²SCAN+rVV10", "program": "dft", "energy_above_hull_meV_per_atom": 13, "magnetic_order": "none"}, "notes_on_the_results": {"notes": ["The values leave out spin–orbit coupling, which takes the crystal's gap from 2.09 to 1.86 eV, and can move both band edges."]}, "run_times": {"this_property": ["The learned potential PET-OMat, first guess at the structure, which DFT may not use (4 atoms): 8 s on 4 vCPUs (AMD EPYC).", "The learned potential PET-OMat, screening and relaxations of candidate slabs, 3 runs (at most 128 atoms): from 48 s (1 face) to 2.0 min (12 faces) on 16 vCPUs, summing to 3.9 min.", "r²SCAN+rVV10 relaxation in a fixed cell, 2 runs (16 k-points, cell with vacuum): 10 s (8 atoms, 4 steps) and 10 s (12 atoms, 2 steps) on 4 vCPUs.", "r²SCAN+rVV10 relaxation in a fixed cell, 4 runs (cell with vacuum): from 20 s (28 atoms, 12 k-points, 5 steps) to 26 s (20 atoms, 8 k-points, 8 steps) on 16 vCPUs (AMD EPYC), summing to 92 s.", "r²SCAN+rVV10 single point, 9 runs: from 5 s (4 atoms, 100 k-points) to 34 s (20 atoms, 15 k-points, cell with vacuum) on 4 vCPUs, summing to 2.0 min.", "r²SCAN+rVV10 single point, 3 runs (15 k-points, cell with vacuum): from 13 s to 19 s (both of those: 28 atoms) on 16 vCPUs (AMD EPYC), summing to 46 s.", "r²SCAN+rVV10 single point with band energies, 3 runs: from 6 s (4 atoms, 144 k-points, bands at 1 k-point) to 31 s (12 atoms, 25 k-points, bands at 16 k-points, cell with vacuum) on 4 vCPUs, summing to 43 s.", "r²SCAN+rVV10 single point with band energies, 2 runs (28 atoms, 15 k-points, cell with vacuum): 33 s (bands at 26 k-points) and 43 s (bands at 35 k-points) on 16 vCPUs (AMD EPYC).", "HSE06 single point with band energies (4 atoms, 144 k-points, bands at 1 k-point): 17 s on 16 vCPUs (AMD EPYC).", "HSE06 single point, 3 runs (cell with vacuum): from 8 s (8 atoms, 9 k-points) to 33 s (20 atoms, 6 k-points) on 16 vCPUs (AMD EPYC), summing to 67 s.", "Together these used 2.6 vCPU-hours.", "These runs were for 3 cuts of its faces together."]}}